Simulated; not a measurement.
{"film": "hydrogenated amorphous silicon, with 10% H", "guest": "Na", "method": "Plane-wave PAW DFT in our DFT code, at Γ, in fixed periodic cells with one added atom of the guest. Many starts were proposed by a learned potential, and r²SCAN found every structure here, with a cutoff of 330 eV, coarse grids and a held total spin. Energies are single points at those structures, with a free spin and the program's search for lower electronic states, in r²SCAN, r²SCAN+rVV10 and PBEsol at 570 eV, and in HSE06 and DD-PBE0 at 510 eV. (The cutoffs are smooth, and the program's warnings quote their upper ends, 10% higher.) Another method may prefer another site, spin or path than r²SCAN's. DD-PBE0 is PBE0 with 1/ε∞ of exact exchange, here 0.09. A full shell with a wide gap was tested for a magnetic state only in r²SCAN. There is no spin–orbit coupling, and no thermal or zero-point term. A cell's highest filled and lowest empty Kohn–Sham levels are given where they lie at the guest, shifted for its images, which can put them outside the gap.", "cells": "The film is modelled by 6 periodic cells, with no surface, which were chosen from 20 for a low energy, a wide gap and few dangling bonds. First learned NEP potentials quenched them from the melt at a median rate of about 20 K/ps and a chosen density, with springs against gas molecules, and the learned PET-MAD-S 1.6 annealed those. r²SCAN, in an earlier build of our DFT code, then aged each by keeping whichever of over 100 local disturbances lowered it, and r²SCAN+rVV10 relaxed it to zero stress. This record uses 3 of them.", "check_against_measurements": "We found no measured energy of solution or charge level to check these against. Ten ions' bonds in silica, two silicate glasses and As₂Se₃ were a mean of 3.7% from those in X-ray absorption, and mostly too long, which missed our mark of 3%. The measured ions have compensating charges nearby, which these lack, and six are in a glass of another composition.", "known_errors": "Cells scatter by a median 0.14 eV, and in 10 trials another seed's first search moved the stablest energy by a mean of 0.15 eV (each about 6% of a typical one), and at worst by 0.65 eV. In cells four times as large, 9 energies at charge +1 moved by a mean of 0.02 eV (about 1%), 16 at +2 by 0.10 eV (2%), and 10 at higher charges by 0.25 eV (5%), and at worst by 0.53 eV. About a tenth of charged sites have a potential that is centred away from the guest, and can be further off. VASP's r²SCAN, at the same structures, differed from 21 energies of solution by a mean of 0.04 eV (1.5%). A search twice as hard found a site over 0.1 eV lower for 16 of 81 charges, and ended that much higher for 3. Real films have rarer and deeper sites, and other defects, than a few small cells do, and their density may differ.", "film_alone": {"atoms_in_a_cell": {"H": 12, "Si": 108}, "density_g_per_cm3": 2.16, "r²SCAN_permittivity_at_Γ_as_a_median_of_three_cells": {"static": 11.52, "optical": 11.04}, "gap_at_Γ_eV": {"r²SCAN": 1.27, "r²SCAN+rVV10": 1.26, "PBEsol": 1.04, "HSE06": 1.65, "DD-PBE0": 1.51}}, "definitions": "An energy of solution is that of moving one atom from its own crystal (bcc Na, relaxed in each semilocal method on a dense mesh), or from the vacuum, to the lowest site found in a cell. Any electrons go to or from the middle of that method's gap. A real contact sets another Fermi level, and each eV higher adds the charge × 1 eV, so a negative energy needn't mean that the metal dissolves. A charge is the whole cell's, and needn't be the guest's oxidation state. Its images are corrected by Kumagai and Oba's scheme. Charges from 0 to +1 were tried. A learned potential relaxed over 100 starts in a cell, in its voids and its bonds, and at each charge r²SCAN relaxed the lowest few and some others. The guest replaces no atom, so a slow reaction with the film could end lower. A charge has values only if r²SCAN leaves no loose electron, hole or spin in the film in at least half of the cells, though the film's own bonds may take up or give a pair of electrons. A level under 0 or over the gap lies in a band. Two of the film's atoms count as bonded up to 0.33 Å over their covalent radii's sum, unless both are Si, Ge, B or P and they share two or more N, O or C neighbours. A bond is listed as broken or made only if their distance also changes by over 0.5 Å, and a metal's contacts with metals, Si or Ge aren't listed.", "stablest_charge_at_mid-gap": {"r²SCAN": "+1", "r²SCAN+rVV10": "+1", "PBEsol": "+1", "HSE06": "+1", "DD-PBE0": "+1"}, "its_mean_energy_of_solution_eV": {"from_its_crystal": {"r²SCAN": -1.04, "r²SCAN+rVV10": -1.14, "PBEsol": -0.87}, "from_the_free_atom": {"r²SCAN": -2.12, "r²SCAN+rVV10": -2.27, "PBEsol": -2.02, "HSE06": -1.94, "DD-PBE0": -1.88}}, "references'_moments_μB": {"the_free_atom": 1.0}, "methods_agree_on": {"the_sign_from_its_crystal": true, "the_sign_from_the_free_atom": true}, "by_charge": {"+1": {"mean_from_its_crystal_eV": {"r²SCAN": -1.04, "r²SCAN+rVV10": -1.14, "PBEsol": -0.87}, "mean_from_the_free_atom_eV": {"r²SCAN": -2.12, "r²SCAN+rVV10": -2.27, "PBEsol": -2.02, "HSE06": -1.94, "DD-PBE0": -1.88}, "r²SCAN_lowest_sites": {"cell 1": {"from_its_crystal_eV": -1.03, "charge_correction_in_that_eV": 0.19, "film's_bonds_changed": "none", "neighbours_Å": "H 2.19, H 2.27, H 2.31, H 2.34, Si 3.04, Si 3.30, Si 3.30", "cell's_moment_μB": 0, "atoms_within_3.6_Å_of_the_guest_xyz": "H -1.78 0.16 -1.27; H 1.05 1.65 -1.15; H 0.57 -0.80 -2.09; H -0.13 -2.29 0.46; Si 1.58 -0.19 2.59; Si 1.19 -3.02 0.45; Si 0.52 1.88 2.66; Si 2.80 -1.41 1.05; Si 2.01 2.69 -0.64; Si -2.46 0.49 -2.56"}, "cell 2": {"from_its_crystal_eV": -0.81, "charge_correction_in_that_eV": 0.17, "film's_bonds_changed": "none", "neighbours_Å": "H 2.29, H 2.36, Si 3.13, Si 3.17, Si 3.20, Si 3.23, Si 3.24, Si 3.27, Si 3.29", "cell's_moment_μB": 0, "atoms_within_3.6_Å_of_the_guest_xyz": "H 2.05 -0.65 -0.80; H 1.82 0.21 1.50; H 1.75 -2.42 0.29; Si 1.09 0.67 2.72; Si -0.20 -1.21 -2.88; Si -2.66 -0.65 1.58; Si -0.66 2.65 -1.67; H 2.39 2.13 0.18; Si -0.95 -2.81 -1.27; Si 2.04 -1.24 -2.18; Si -0.79 -0.59 3.09; Si -1.44 0.77 -2.83; Si -1.35 2.94 0.62; Si 0.69 -3.47 0.21"}, "cell 3": {"from_its_crystal_eV": -1.28, "charge_correction_in_that_eV": 0.18, "film's_bonds_changed": {"broken": {"Si–Si": 4}, "made": {"Si–Si": 4}}, "neighbours_Å": "H 2.36, H 2.44, Si 3.05", "cell's_moment_μB": 0, "atoms_within_3.6_Å_of_the_guest_xyz": "H 0.29 -2.18 0.86; H -1.11 0.90 1.97; H -1.29 -1.85 -1.51; H -2.02 -0.85 1.61; H 0.52 -1.18 -2.52; H 0.22 2.81 -0.46; Si 2.69 1.03 -0.98; H -2.97 0.89 0.33; Si -1.06 2.97 -1.25; Si -2.77 -1.61 -1.37"}}}}, "charges_with_no_value": {"0": "In r²SCAN an electron lies in the film, away from the guest, in most or all of the cells."}, "doubts": ["Some of these results are doubtful; see the notes after them."], "notes_on_the_results": {"doubts": ["At charge +1 in cell 3, the film ends 1.07 eV lower in r²SCAN once the guest is taken out again, and that gain isn't counted."]}, "run_times": ["the guest's starting places, by geometry alone, 3 runs: 8 to 9 s each on 4 vCPUs (AMD EPYC).", "relaxations with a learned potential, and not DFT, 12 runs (121 atoms): 4 to 20 s each on one shared H100.", "relaxations at each charge, in r²SCAN at the searches' cutoff, in our DFT code, 3 runs (121 atoms): 841 to 1,737 s each on 8 vCPUs (AMD EPYC).", "single points in r²SCAN, then r²SCAN+rVV10, then PBEsol, with the search for lower states, in our DFT code, 6 runs (120 to 121 atoms): 88 to 376 s each on 8 vCPUs (AMD EPYC, Intel Xeon).", "single points in HSE06, then DD-PBE0, with the search for lower states, in our DFT code, 6 runs (120 to 121 atoms): 23 to 35 s each on one H200.", "relaxations of the film with the guest taken out, in r²SCAN at the searches' cutoff, in our DFT code, 3 runs (120 atoms): 388 to 524 s each on 4 vCPUs (AMD EPYC).", "single points in r²SCAN, with the search for lower states, in our DFT code (120 atoms): 55 s on 8 vCPUs (AMD EPYC).", "the free atom in r²SCAN, in our DFT code (1 atoms): 24 s on 8 vCPUs (AMD EPYC).", "the free atom in r²SCAN+rVV10, in our DFT code (1 atoms): 30 s on 8 vCPUs (AMD EPYC).", "the free atom in PBEsol, in our DFT code (1 atoms): 10 s on 8 vCPUs (AMD EPYC).", "the free atom in HSE06, in our DFT code (1 atoms): 23 s on 8 vCPUs (AMD EPYC).", "the free atom in DD-PBE0, in our DFT code (1 atoms): 23 s on 8 vCPUs (AMD EPYC).", "the guest's own crystal, relaxed in r²SCAN, in our DFT code (1 atoms): 10 s on 8 vCPUs (AMD EPYC).", "the guest's own crystal, relaxed in r²SCAN+rVV10, in our DFT code (1 atoms): 10 s on 8 vCPUs (AMD EPYC).", "the guest's own crystal, relaxed in PBEsol, in our DFT code (1 atoms): 8 s on 8 vCPUs (AMD EPYC)."]}